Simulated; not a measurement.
{"formula": "ZrCoNiAl", "space_group": "F-43m", "property": "orbital make-up of the electronic states", "method": {"name": "r²SCAN, with Löwdin's projections of the states", "program": "our DFT code", "known_error": "In our tests on 61 crystals, our DFT code and VASP agreed within 0.05 eV on a centre and 1 point on a share nine times in ten, but another choice of orbitals often changes a share by 10 to 60% of itself, and typically moves a centre by 0.1 eV, or by 0.3 for an early metal's d and 0.7 for a metal's p."}, "notes": ["Our DFT code projects the states on free atoms' orbitals, made orthogonal by Löwdin's method, and our own script averages over energy, so counts and shares are approximate.", "A shell's centre is the mean energy of the middle 80% of its filled states, over all its element's atoms, and its marks are the means around their 10% and 90% points. Its count includes its share of the bonds, so a formally empty shell has one too.", "Energies are from the Fermi level, and states are counted down to −12 eV, or −17 for Zr 4d and Al 3p. A shell may have gaps between its marks, so its centre is a mean and needn't be a level. Weight in a distant band can pull a mark far out, and the centre too.", "Densities of states are of both spins, and are converged to about 5%, except beside narrow peaks and in dips. Those at the Fermi level are averaged over about 0.1 eV, so beside a steep edge they take in its tail.", "The rest of the states lies in shells that aren't named, such as most elements' outer s, or in no orbital, as between the atoms. Most metals' empty p shells aren't projected on, so their neighbours' counts and shares take in part of that weight.", "The remaining notes are on the crystal's structure and ground state.", "r²SCAN puts the magnetic metals Cr, Fe and Co too low in energy beside many of their compounds, so one that has been made can seem unstable, most of all where that element is among its competing phases.", "r²SCAN can give a metal moments that are too large, or that the real one lacks, and can choose the wrong order."], "structure": {"cell": {"a": 6.103}, "sites": [["Zr", "4a", 0, 0, 0], ["Co", "4c", 0.25, 0.25, 0.25], ["Ni", "4d", 0.75, 0.75, 0.75], ["Al", "4b", 0.5, 0.5, 0.5]], "relaxed_in": "r²SCAN", "starting_structure": "a calculated one from the Open Quantum Materials Database"}, "values": {"filled_shells": {"Zr 4d": {"electrons_per_atom": 3.3, "centre_eV": -2.75, "lower_mark_eV": -5.3, "upper_mark_eV": -0.7}, "Co 3d": {"electrons_per_atom": 7.8, "centre_eV": -2.29, "lower_mark_eV": -3.9, "upper_mark_eV": -1.1}, "Ni 3d": {"electrons_per_atom": 8.8, "centre_eV": -2.59, "lower_mark_eV": -3.8, "upper_mark_eV": -1.5}, "Al 3p": {"electrons_per_atom": 2.6, "centre_eV": -3.17, "lower_mark_eV": -5.5, "upper_mark_eV": -0.8}}, "states_at_the_fermi_level_per_eV_per_atom": 0.18, "mean_states_per_eV_per_atom_in_ranges_from_the_fermi_level": {"−1.5 to 0 eV": 0.79, "−0.3 to 0 eV": 0.25, "0 to 0.3 eV": 0.21, "0 to 1.5 eV": 0.47}, "shares_at_the_fermi_level_percent": {"Zr 4d": 41, "Al 3p": 19, "Ni 3d": 16, "Co 3d": 14, "the rest": 9}, "states_at_the_fermi_level_per_eV_per_atom_of_its_element": {"Zr 4d": 0.29, "Co 3d": 0.1, "Ni 3d": 0.12, "Al 3p": 0.14}}, "ground_state": {"method": "r²SCAN", "program": "our DFT code", "energy_above_hull_meV_per_atom": 1, "magnetic_order": "ferromagnetic"}, "notes_on_the_results": {"notes": ["Within 1.5 eV of the Fermi level the density of states, per eV and atom and averaged over about 0.1 eV, is highest (1.54) at −1.45 eV. Within 1.5 eV of the Fermi level it is lowest (0.12) at the upper end of that range."]}, "run_times": {"this_property": ["Our DFT code, r²SCAN single point with density of states (4 atoms, 10×10×10 k-mesh, 19×19×19 k-mesh for the density of states, spin-polarised): 48 s on 4 vCPUs (AMD EPYC)."]}}